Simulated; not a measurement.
{"formula": "BaFe2S4", "space_group": "I4/m", "property": "vacancy", "of": {"defect": "Fe vacancy", "charge": 0}, "method": {"name": "r²SCAN supercell, relaxed in a fixed cell", "program": "dft", "known_error": "In 25 pure metals the vacancy's energy was 0.3 eV from the measured one on average and up to 1.1 eV off, and five vacancies other than O's in compounds with a gap were 0.2 to 1.1 eV too low; no alloy or metallic compound was checked, and of magnetic compounds only two oxides, whose O vacancies were 0.3 and 0.9 eV too high."}, "notes": ["Only the neutral defect was calculated, though in a crystal with a gap a charged one may cost less.", "The remaining notes are on the crystal's structure and ground state.", "A real form can lie above another if it is made at high pressure or temperature. DFT can also misrank two forms, as r²SCAN puts rutile above anatase, and hcp Co above bcc.", "r²SCAN can choose the wrong magnetic order, or give one to a crystal that really has none."], "caution": "The crystal's structure or ground state is in some doubt; see the notes after the results.", "values": {"formation_energy_with_its_atom_put_in_its_element_eV": null, "element_as": null, "change_of_net_moment_muB": null}, "structure": {"cell": {"a": 7.752, "c": 5.351}, "sites": [["Ba", "2a", 0, 0, 0], ["Fe", "4d", 0, 0.5, 0.25], ["S", "8h", 0.1945, 0.3801, 0]], "relaxed_in": "r²SCAN", "starting_structure": "a calculated one from the Materials Project"}, "ground_state": {"method": "r²SCAN", "program": "dft", "energy_above_hull_meV_per_atom": 9, "magnetic_order": "antiferromagnetic"}, "notes_on_the_results": {"notes": ["Its energy isn't settled. Of the 44 atoms over 5.4 Å away, it moves 1 by more than the 0.5 Å that is allowed. The largest such move is Ba's 0.54 Å, so the supercell may be too small for it, or the crystal unstable. In a supercell of 63 atoms that repeats every 11.0 Å, the calculation gave 3.29 eV for the vacancy, against ferromagnetic bcc Fe (space group Im-3m). The vacancy is set against the supercell relaxed without it, which lies 0.09 eV under the undistorted crystal. The cell's net moment changed by 4.00 μB. A lone vacancy's energy in this crystal may be very different, so nothing here counts as a value. A learned potential (PET-OMat) gave DFT its first guess. Three further starting structures for DFT had a new bond between two of the vacancy's anions, or one anion moved into the empty site. One of the first kind gave the lowest form. Its lead over the other forms may include the crystal's own gain.", "The remaining notes are on the crystal's structure and ground state.", "The crystal lies 9 meV per atom above another structure of this formula, one from the Materials Project in space group I422.", "Without a U, the gap in r²SCAN of a compound with moments on an open d shell can be several times too narrow."]}, "run_times": {"this_property": ["The learned potential PET-OMat, relaxations of a supercell with a vacancy (62 atoms, 1 defect position): 51 s on 16 vCPUs (AMD EPYC).", "r²SCAN relaxation in a fixed cell, 6 runs (4 k-points, spin-polarised): from 68 s (62 atoms, 10 steps) to 6.4 min (62 atoms, 20 steps) on 16 vCPUs, summing to 18 min.", "r²SCAN single point, 2 runs (7 atoms, spin-polarised): 8 s (36 k-points) and 16 s (108 k-points) on 4 vCPUs (AMD EPYC).", "r²SCAN single point, 3 runs (spin-polarised): from 31 s (62 atoms, 4 k-points) to 78 s (63 atoms, 12 k-points) on 16 vCPUs (Intel Xeon), summing to 3.0 min.", "Together these used 5.9 vCPU-hours.", "Its runs, timed or not, include those on the perfect crystal, but not any shared ones behind its element's energy."]}}